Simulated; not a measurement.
{"formula": "CaSn3Se4", "space_group": "Pm", "property": "electric field gradients and quadrupole couplings", "method": {"name": "r²SCAN+rVV10", "program": "dft", "known_error": "In our tests on 74 crystals, 83 quadrupole couplings of various elements lay typically 10% from the measured ones, and within 25% four times in five, though small ones can be far off."}, "notes": ["The gradients are for atoms at rest. Vzz is the tensor's principal value of largest size. A coupling is the size of eQVzz/h, for the isotope's tabulated quadrupole moment Q (Stone, IAEA, INDC(NDS)-0833, 2021). A site's number counts its element's sites in the structure's order.", "Spin–orbit coupling is left out, which can move the gradients at and beside Sn. In our tests it moved some heavy elements' by next to nothing, and Bi's in Bi₂Se₃ by over half."], "caution": "Some of these results are doubtful; see the notes after them.", "structure": {"cell": {"a": 4.314, "b": 4.197, "c": 11.948, "beta": 96.36}, "sites": [["Ca", "1a", 0, 0, 0], ["Sn", "1a", 0.1027, 0, 0.5094], ["Sn", "1b", 0.4648, 0.5, 0.7503], ["Sn", "1b", 0.5771, 0.5, 0.2527], ["Se", "1a", 0.1198, 0, 0.2547], ["Se", "1a", 0.8923, 0, 0.7557], ["Se", "1b", 0.4962, 0.5, 0.9849], ["Se", "1b", 0.6787, 0.5, 0.4835]], "relaxed_in": "r²SCAN+rVV10", "starting_structure": "a calculated one from the Open Quantum Materials Database"}, "values": {"sites": {"Ca": {"Vzz_1e21_V_per_m2": -0.59, "asymmetry": 0.42, "Vzz_axis": "at 19° to its shortest bond (to Se)", "isotope": "43Ca", "quadrupole_coupling_size_MHz": 0.578, "highest_NQR_line_MHz": 0.122}, "Sn1": {"Vzz_1e21_V_per_m2": 12.6, "asymmetry": 0.44}, "Sn2": {"Vzz_1e21_V_per_m2": -6.94, "asymmetry": 0.48}, "Sn3": {"Vzz_1e21_V_per_m2": -4.99, "asymmetry": 0.13}, "Se1": {"Vzz_1e21_V_per_m2": -8.39, "asymmetry": 0.09}, "Se2": {"Vzz_1e21_V_per_m2": -14.3, "asymmetry": 0.27}, "Se3": {"Vzz_1e21_V_per_m2": 17.3, "asymmetry": 0.12}, "Se4": {"Vzz_1e21_V_per_m2": 5.55, "asymmetry": 0.97}}}, "ground_state": {"method": "r²SCAN+rVV10", "program": "dft", "energy_above_hull_meV_per_atom": 43, "magnetic_order": "none"}, "notes_on_the_results": {"notes": ["Where the asymmetry is near 1, Vzz's sign and axis say little.", "The remaining notes are on the crystal's structure and ground state.", "In r²SCAN+rVV10, a gap as narrow as this crystal's is often half the real one, or less."]}, "run_times": {"this_property": ["r²SCAN+rVV10 single point with electric field gradients (8 atoms, 168 k-points): 37 s on 4 vCPUs (AMD EPYC)."]}}